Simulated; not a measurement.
{"formula": "TlPbBiS3", "space_group": "P2_1/m", "property": "electric field gradients and quadrupole couplings", "method": {"name": "r²SCAN+rVV10", "program": "dft", "known_error": "In our tests on 74 crystals, 83 quadrupole couplings of various elements lay typically 10% from the measured ones, and within 25% four times in five, though small ones can be far off."}, "notes": ["The gradients are for atoms at rest. Vzz is the tensor's principal value of largest size. A coupling is the size of eQVzz/h, for the isotope's tabulated quadrupole moment Q (Stone, IAEA, INDC(NDS)-0833, 2021, and for Bi arXiv:2503.19488). A site's number counts its element's sites in the structure's order. The gradients are calculated with harder PAW data than usual, which can change the gradients at elements other than Bi by about a tenth.", "Spin–orbit coupling is left out, which can move the gradients at and beside Tl, Pb and Bi. In our tests it moved some heavy elements' by next to nothing, and Bi's in Bi₂Se₃ by over half.", "The remaining notes are on the crystal's structure and ground state.", "The ground state's two gaps alone don't show whether spin–orbit coupling has inverted the bands.", "Without spin–orbit coupling, the gap in r²SCAN+rVV10 of a compound of Pb, Bi or Po can be far wider than the real one, as it is in PbTe and Bi₂Te₃.", "With spin–orbit coupling a gap in r²SCAN+rVV10 is usually too narrow, unless the bands are inverted, so it needn't be nearer the real one than the gap without."], "caution": "The crystal's structure or ground state is in some doubt; see the notes after the results.", "structure": {"cell": {"a": 7.715, "b": 4.123, "c": 10.066, "beta": 93.08}, "sites": [["Tl", "2e", 0.0799, 0.25, 0.1662], ["Pb", "2e", 0.7508, 0.25, 0.5006], ["Bi", "2e", 0.4163, 0.25, 0.8321], ["S", "2e", 0.1171, 0.25, 0.6583], ["S", "2e", 0.4476, 0.25, 0.3278], ["S", "2e", 0.7151, 0.25, 0.0094]], "relaxed_in": "r²SCAN+rVV10", "starting_structure": "a calculated one from the Alexandria database"}, "values": {"sites": {"Tl": {"Vzz_1e21_V_per_m2": -6.86, "asymmetry": 0.06}, "Pb": {"Vzz_1e21_V_per_m2": -6.45, "asymmetry": 0.77}, "Bi": {"Vzz_1e21_V_per_m2": 2.65, "asymmetry": 0.73, "Vzz_axis": "at 64° to its shortest bond (to S)", "isotope": "209Bi", "quadrupole_coupling_size_MHz": 27.1, "highest_NQR_line_MHz": 4.31}, "S1": {"Vzz_1e21_V_per_m2": 2.0, "asymmetry": 0.2, "isotope": "33S", "quadrupole_coupling_size_MHz": 3.35, "highest_NQR_line_MHz": 1.69}, "S2": {"Vzz_1e21_V_per_m2": -2.0, "asymmetry": 0.14, "isotope": "33S", "quadrupole_coupling_size_MHz": 3.36, "highest_NQR_line_MHz": 1.68}, "S3": {"Vzz_1e21_V_per_m2": -0.91, "asymmetry": 0.72, "isotope": "33S", "quadrupole_coupling_size_MHz": 1.53, "highest_NQR_line_MHz": 0.831}}}, "ground_state": {"method": "r²SCAN+rVV10", "program": "dft", "energy_above_hull_meV_per_atom": 6, "magnetic_order": "none"}, "notes_on_the_results": {"notes": ["By Löwdin's projections, Bi's p orbital along the axis of Vzz holds 0.70 electrons, and the two across it 0.72 each on average. These counts move charge from anions to cations, so they compare only between sites with like neighbours, and to about 0.03 electron. In our tests an imbalance of under 0.2 electron followed the gradient poorly.", "The remaining notes are on the crystal's structure and ground state.", "Learned potentials relaxed some other structures of this formula and put them higher, and DFT didn't calculate them, so one may still be lower."]}, "run_times": {"this_property": ["r²SCAN+rVV10 single point with electric field gradients (12 atoms, 120 k-points, 800 eV cutoff): 55 s on 16 vCPUs (Intel Xeon).", "r²SCAN+rVV10 single point (12 atoms, 120 k-points): 15 s on 16 vCPUs (Intel Xeon).", "Together these used 19 vCPU-minutes."]}}